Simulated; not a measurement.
{"material": "amorphous Sb₁₀Te₉₀", "nominal_atomic_percent": {"Sb": 10.0, "Te": 90.0}, "how_its_cells_were_made": "A learned potential (a NEP) cooled 6 melts of about 100 atoms (starting temperature 1200 K) at 0.7 to 6.3 K/ps, under 0.3 GPa, and another, PET-MAD, annealed them. VASP, in r²SCAN+rVV10 without spin, then relaxed each glass's atoms and volume at 0 K. The melts were cooled under a load, which was chosen to bring six trial glasses near their measured densities. So fast a quench leaves more disorder than a real glass has, and the composition may really crystallise or unmix.", "cell": "Number 5 of 5. One cell's values scatter about the glass's.", "atoms_in_the_cell": {"Sb": 10, "Te": 90}, "structure": {"method": "A learned potential's quench, last relaxed in r²SCAN+rVV10 by our DFT code.", "cubic_cell_side_angstrom": 15.325, "positions_angstrom": {"Sb": [[6.45, 13.21, 15.31], [1.38, 11.01, 12.55], [0.18, 1.09, 8.4], [10.68, 13.2, 15.32], [8.76, 5.32, 0.43], [5.66, 12.44, 8.5], [10.73, 9.29, 0.13], [12.31, 14.16, 7.31], [8.97, 10.41, 7.41], [10.35, 6.81, 8.22]], "Te": [[2.89, 9.9, 10.32], [6.11, 9.84, 7.43], [2.17, 8.99, 14.46], [11.66, 4.58, 5.07], [13.32, 2.29, 5.25], [7.64, 4.69, 4.75], [12.63, 6.2, 2.43], [10.0, 9.44, 11.54], [12.43, 15.32, 0.57], [12.74, 5.27, 7.94], [9.52, 1.52, 6.28], [2.6, 14.39, 15.1], [10.3, 14.47, 12.71], [13.18, 7.77, 0.13], [3.35, 2.69, 1.94], [2.81, 12.38, 8.07], [9.18, 7.76, 1.93], [9.41, 14.58, 8.08], [0.36, 7.59, 10.07], [11.64, 3.57, 14.08], [0.11, 1.67, 11.81], [14.39, 9.47, 11.72], [2.18, 12.63, 1.99], [0.59, 0.68, 2.56], [14.43, 3.03, 2.34], [1.69, 6.22, 12.48], [12.73, 1.83, 8.34], [11.01, 4.02, 1.76], [7.31, 7.47, 10.46], [12.27, 2.57, 11.23], [10.63, 7.58, 5.47], [7.47, 1.46, 2.39], [5.67, 4.87, 14.23], [14.14, 4.85, 13.85], [1.96, 5.25, 8.3], [5.4, 11.05, 11.01], [6.68, 8.72, 15.25], [9.01, 12.61, 5.53], [10.61, 7.06, 12.95], [14.8, 9.56, 2.37], [11.31, 11.01, 2.4], [6.47, 2.21, 13.61], [9.18, 5.47, 11.09], [3.53, 1.19, 9.17], [15.18, 14.49, 6.34], [6.55, 4.75, 2.11], [3.0, 13.87, 5.59], [2.96, 3.92, 14.72], [6.42, 1.21, 5.25], [4.51, 11.13, 1.71], [8.82, 2.09, 15.02], [3.63, 1.33, 5.41], [7.54, 14.35, 12.8], [14.92, 11.6, 0.21], [3.44, 7.6, 2.22], [7.38, 2.68, 10.61], [14.67, 11.08, 6.87], [8.67, 10.77, 3.33], [2.57, 0.18, 11.65], [4.6, 8.22, 13.39], [5.31, 4.78, 7.78], [7.91, 10.99, 14.24], [11.27, 0.31, 4.47], [0.06, 6.55, 4.31], [13.01, 12.36, 9.49], [11.91, 11.61, 5.92], [14.25, 8.28, 7.37], [0.04, 2.62, 14.89], [5.2, 10.62, 4.48], [5.01, 5.89, 10.31], [4.35, 6.53, 4.63], [13.73, 14.24, 2.82], [11.8, 8.93, 9.43], [14.27, 14.53, 12.75], [8.81, 11.98, 9.7], [12.69, 11.57, 13.83], [2.12, 7.54, 5.97], [7.85, 7.36, 5.32], [13.55, 5.04, 10.67], [2.24, 3.98, 10.86], [0.71, 3.33, 6.55], [6.16, 0.44, 9.44], [1.52, 5.63, 2.05], [8.31, 14.06, 2.22], [4.75, 0.38, 1.17], [7.98, 3.97, 8.09], [0.07, 13.49, 10.41], [4.2, 12.75, 13.17], [0.9, 10.83, 4.4], [5.82, 13.34, 5.0]]}}, "density": {"method": "The volume that VASP's r²SCAN+rVV10 gave after the learned potential's quench.", "known_error": "It was about 4% under the measured density in 32 chalcogenide glasses and films.", "g_per_cm3": 5.86}, "thermal_conductivity": {"method": "Calculated by the harmonic theory of Allen and Feldman, in r²SCAN+rVV10 without spin, by our plane-wave PAW DFT code. That relaxed the cell's atoms again at its volume, to 0.003 eV/Å, and found its force constants by perturbation theory, at 300 eV and Γ. They were interpolated to 4×4×4 wavevectors. The long-ranged forces of the Born charges are left out in this cell, where the filled and empty levels at that k-point, which may be a defect's, lie within 0.5 eV, and the levels there are smeared by 0.05 eV. A mode's diffusivity sums its couplings to the others by the heat flux, and we gave that sum's delta function a Gaussian's standard deviation of 0.25 meV, which is four spacings of the lower half of the modes. The modes have Bose–Einstein statistics, and the structure is frozen at every temperature. Anharmonicity, the long free paths of sound waves, any electrons' heat and a film's interfaces are left out.", "known_error": "It usually reads low, and it failed its check on changes. For about 35 chalcogenide glasses and films at room temperature, it gave a median of about 0.75 of the measured value, and 0.6 to 1.15 for eight in ten. Most bulk selenides read about 0.7, as did Ge₂Sb₂Te₅, the best-measured film, while one laboratory's films and two Te-rich glasses mostly read high. It followed the changes among bulk Ge–Ga–Se glasses, but among like tellurides it did worse than assuming none. Other temperatures are unchecked, and many such glasses soften or crystallise below 600 K.", "at_300_k_w_per_m_k": 0.153, "along_x_y_and_z_at_300_k_w_per_m_k": [0.156, 0.142, 0.162], "by_temperature_w_per_m_k": {"100 K": 0.144, "150 K": 0.15, "200 K": 0.152, "250 K": 0.153, "300 K": 0.153, "400 K": 0.154, "500 K": 0.154, "600 K": 0.154}}, "notes_on_the_results": {"remarks": ["5 of the 6 melts showed Bragg peaks at first, and ended amorphous only when cooled again, faster.", "One melt gave no relaxation. The relaxation stalled."]}, "run_times": ["r²SCAN+rVV10 relaxation, perturbation theory and Allen–Feldman sums in our DFT code (100 atoms): 3,563 s on 16 vCPUs (AMD EPYC)."]}